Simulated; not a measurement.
{"formula": "Ag2PdF8", "space_group": "C2/m", "property": "effective masses", "method": {"name": "r²SCAN without spin–orbit coupling or phonons, as the bare bands' conductivity masses, averaged over each edge's carriers at 300 K", "program": "The DFT code and BoltzTraP2 26.3.1"}, "notes": ["A carrier's mass is the harmonic mean over directions.", "The distance to the next band is the least at one k-point, among the states within 0.1 eV of the edge.", "The masses are averaged over magnetic domains.", "The moments are held in their order, which a real crystal may have lost at 300 K. Another order, even of nearly the same energy, can halve or double a heavy mass.", "Values are capped at 50 mₑ. A heavier mass is only rough, and the interpolation's noise can make it far too light.", "The remaining notes are on the crystal's structure and ground state.", "r²SCAN can choose the wrong magnetic order, or give one to a crystal that really has none."], "caution": "Some of these results are doubtful; see the notes after them.", "values": {"electron_mass_mₑ": 4.3, "electron_masses_by_direction_mₑ": {"at 16° from the normal to the ab plane": 3.4, "along b": 3.7, "at 16° from a": 7.2}, "electron_density_of_states_mass_mₑ": 4.4, "effective_density_of_conduction_states_at_300_K_per_cm3": 2.3e+20, "distance_to_the_next_conduction_band_of_its_spin_eV": 0.09, "hole_mass_mₑ": 4.6, "hole_masses_by_direction_mₑ": {"along c": 1.9, "along b": 11, "normal to the bc plane": "over 50"}, "hole_density_of_states_mass_mₑ": 8.5, "effective_density_of_valence_states_at_300_K_per_cm3": 6.3e+20, "distance_to_the_next_valence_band_of_its_spin_eV": 0.0}, "structure": {"cell": {"a": 9.01, "b": 7.105, "c": 4.659, "beta": 96.83}, "sites": [["Ag", "4i", 0.3582, 0, 0.7309], ["Pd", "2a", 0, 0, 0], ["F", "4i", 0.1259, 0, 0.6941], ["F", "4i", 0.4159, 0, 0.2476], ["F", "8j", 0.1302, 0.1877, 0.1932]], "relaxed_in": "r²SCAN", "starting_structure": "a calculated one from the Alexandria database"}, "ground_state": {"method": "r²SCAN", "program": "dft", "energy_above_hull_meV_per_atom": 37, "magnetic_order": "antiferromagnetic"}, "notes_on_the_results": {"notes": ["Holes: 1.88 mₑ along c, 10.7 along b and 53 normal to the bc plane, with a harmonic mean of 4.65. Their density-of-states mass, with all bands and valleys, is 8.55 mₑ. At the edge's own wavevector, the next band of its spin lies 0.08 eV lower. Among the states within 0.1 eV of the edge, that vertical distance falls to zero.", "The gap of these bands, 0.56 eV, is well under HSE06's, 2.10, so their edges may be other states than the real ones, or have other shapes.", "The magnetic cell is twice as large as the crystal's primitive cell. That folds the bands, so the next band can be the same one, brought from another wavevector.", "The remaining notes are on the crystal's structure and ground state.", "Without a U, the gap in r²SCAN of a compound with moments on an open d shell can be several times too narrow."], "on_the_method": {"known_error": "We have no test on magnets or on bands as narrow as its electrons' and holes', whose masses depend strongly on the functional, and whose real carriers often hop as small polarons."}}, "run_times": {"this_property": ["r²SCAN single point with band energies, 5 runs (22 atoms, 144 k-points, spin-polarised): from 20 s (bands at 41 k-points) to 57 s (bands at 299 k-points) on 16 vCPUs (AMD EPYC), summing to 3.5 min.", "BoltzTraP2, band interpolation and Boltzmann transport (22 atoms, 16 bands, 398 irreducible k-points): 9 s on 4 vCPUs (AMD EPYC).", "Together these used 57 vCPU-minutes."]}}